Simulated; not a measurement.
{"property": "capture of carriers at a defect's level", "host": "wurtzite ZnO", "formula": "ZnO", "space_group": "P6_3mc", "defect": "Mg on a site of Zn next to N on a site of O", "symbol": "Mg_Zn–N_O", "level": "(+1/0)", "series": ["Capture at the levels of Mg_Zn–N_O in wurtzite ZnO", "Capture at the (+1/0) level of Mg_Zn in wurtzite ZnO, alone and with a neighbouring defect", "Capture at the (+1/0) level of N_O in wurtzite ZnO, alone and with a neighbouring defect"], "method": "Every value is calculated by DFT, and not measured, in our plane-wave PAW DFT code. Each is under its method's name: the screened hybrid HSE06; DD-r²SCAN, which is r²SCAN with a share of 1/ε∞ = 0.229 of unscreened exact exchange; the middle-range hybrid HISS; or plain r²SCAN, whose gap is too narrow. The cell has 140 sites, on r²SCAN's lattice, with one mean-value k-point and smooth cutoffs centred on 510 eV (HSE06 and HISS) and 540 eV (DD-r²SCAN and r²SCAN). Each charge's start came from a search of many sites, shapes and spins in r²SCAN and HSE06, on an earlier build. HSE06 relaxed those starts. To find two states that a downhill path joins, one charge's structure is then given the other charge and relaxed. Each method relaxed both states at those spins, and followed each along the line through the minima, with closed shells kept unpolarised. Lower electronic states were searched for at both minima's structures, and not at the other points. The points take a looser SCF tolerance than the default, which moved a test's energy by under 0.2 meV. Where the carrier leaves its orbital on the defect, the difference of the two curves is extended as a straight line. Levels have Kumagai and Oba's correction (Phys. Rev. B 89, 195205), and count from that method's own band edges. The ions beyond the cell are added, as a second vibration that a point charge displaces, to the relaxation energies, Huang–Rhys factors, light, barriers and cross-sections. Cross-sections follow Alkauskas, Yan and Van de Walle (Phys. Rev. B 90, 075202), on each method's anharmonic curves. All take HSE06's electron–phonon coupling with the bands within 26 meV of the edge, uncorrected for the cell's charge, and a point charge's Sommerfeld factor at HSE06's harmonic mean mass. That analysis is by our own code. There is no spin–orbit coupling, dispersion term, vibrational entropy or narrowing of the gap by vibrations.", "lab_check": {"result": "This kind missed most of the marks that were set before it was compared with measurements. Only its levels passed. The figures are HSE06's, mostly for Si, Ge and GaN, and no gate oxide or silicon nitride was checked.", "levels": "Passed in HSE06 and DD-r²SCAN, and missed in the other two. 55 of 57 were found, and missed by 0.13 eV on average (10% of the gap), and by up to 0.67. DD-r²SCAN's missed by 0.13, HISS's by 0.18 and r²SCAN's by 0.28. Differences within a host missed by 0.14 eV, which is 90% of their mean size, though those over 0.2 eV had the right sign in 93% of pairs. The only three in oxides (Ga₂O₃ and ZnO) were all about 0.4 eV too shallow (34 to 71% of their depth). HSE06's gaps of GaN and AlN are 8% too narrow, and the other hybrids' 5 to 16% too wide. Oxides' gaps may be further off.", "relaxation_energies": "Missed. 20 were too large by 0.17 eV on average (53% of the measured mean), as an offset and not a factor, and the other hybrids' were larger still. In GaN about 0.07 eV of that comes from how the measured ones are defined. Changes within a host were good to 28%, and those over 0.1 eV had the right sign in 96% of pairs. Ten phonon energies were 37% too low, largely as they leave out the ions beyond the cell.", "light": "Missed. All 16 energies were too low, by 0.45 eV on average (17%; DD-r²SCAN's missed by 12% and HISS's by 11%) and by up to 1.3 in ZnO, though changes over 0.2 eV within a host all had the right sign. Ten widths in GaN were within 11% on average, but their order was unreliable.", "cross_sections": "Missed badly. 30 of 44 got a value. The 16 that release under three times their relaxation energy were off by a median factor of 10, and by up to 10⁵. The other 14 were off by a median factor of about 6,000, and by up to 10¹⁰ or more, nearly all too low, as were all 7 at attractive centres.", "barriers": "Missed. The cross-sections' own had a value for only 11, which missed by 0.02 eV on average, or as much as their size. Of the 16 classical barriers on the curves, 8 were under 0.1 eV, and the rest were 0.12 to 2.3 eV. So a high barrier or a small cross-section here doesn't show that the real capture is slow."}, "known_error": "A random sample, of 69 levels of 25 defects, was repeated in HSE06 in a cell about twice as large, at one k-point. In gaps over 2 eV the levels moved by 0.3% of the gap on average, the relaxation energies by 1.5% of their mean and the barriers by 5% of theirs. In narrower gaps those were 1.3%, 7% and 27%, the last mostly in a few cases. Cross-sections typically moved under twofold, but at worst by over 10⁵ (in Ge). By the later, fuller set of those repeats, about one in nine distances between the minima, and one in seven Huang–Rhys factors, moved by 10% or more. Searching 26 crossings in all coordinates changed their barriers by about 20% of their mean, and lowered 5 by over 0.1 eV. In a small cell, VASP's HSE06 repeated 172 sums of the two relaxation energies to 0.3% of their mean in the wider gaps, and to 0.5% in the narrower. In one more it ended in another electronic state, and was 55% higher. A barrier that rests on an extended curve is rough. Searching 61 defects again, with three times the random moves, found a lower state at 7 of their 183 stable charges (4%).", "definitions": "Q is the mass-weighted distance along the straight line from the higher charge's minimum (x = 0) to the lower's (x = 1). A charge's relaxation energy is its energy at the other's structure above its own minimum. Its phonon energy is from the cell's curvature along Q about that minimum, and its Huang–Rhys factor counts the phonons in its relaxation. A barrier on the curves is the least classical energy at which the two states meet, with the carrier at its band's edge. Tunnelling or a crossing off the line can make a real activation energy far lower, and a repulsive centre's field adds to it. Marcus's is (released − λ)²/4λ, for the mean relaxation energy λ, where the two are within twofold. A capture is inverted if it releases more than the final charge's relaxation energy. Light's energies are vertical ones, between the level and that band's edge. They're given where they lie in the gap and both charges keep the carrier on the defect, and don't show that it glows. A width is at half height, for a Gaussian. It takes one vibration along the line for all those in the cell, and so is narrower than they would give wherever soft and stiff ones both take part. A cross-section is for direct capture by many phonons alone, into one final structure, and is the coefficient over √(3kT/m), with the density-of-states mass. It leaves out capture through excited or hydrogen-like states, other vibrations, Auger capture and light, so a real one can be far larger. The carrier is taken to be in its band, though many oxides trap holes by themselves. A host's atom between the sites, with an empty site beside it, has sometimes just swung aside by about 1 Å, with its bonds whole. A small v is a vacancy.", "notes_with_values_in_HSE06_unless_they_name_another_method": ["Some of these results are doubtful; see the notes after them."], "band_gap_eV": {"HSE06": 2.54, "DD-r²SCAN": 3.35, "HISS": 3.46, "r²SCAN": 1.26}, "level_above_valence_band_eV": {"HSE06": 0.27, "DD-r²SCAN": 0.72, "HISS": 0.76}, "distance_between_the_minima_u½Å": {"HSE06": 2.43, "DD-r²SCAN": 2.91, "HISS": 3.31}, "longest_move_of_an_atom_Å": {"HSE06": 0.2, "DD-r²SCAN": 0.26, "HISS": 0.29}, "part_of_each_relaxation_energy_from_ions_beyond_the_cell_eV": 0.21, "states": [{"charge": 1, "net_spin_μB": 2, "structure_in_HSE06": "One N lies on a 4-fold site of O, with 3 Zn at 2.01 to 2.18 Å and 1 Mg at 2.36 Å. One Mg lies on a 4-fold site of Zn, with 3 O at 1.91 to 1.92 Å and 1 N at 2.36 Å. Those two atoms are 2.36 Å apart.", "relaxation_is_a_rough_one_from_an_extended_curve_in": "HSE06 and DD-r²SCAN", "relaxation_energy_eV": {"HSE06": 0.57, "DD-r²SCAN": 0.72, "HISS": 0.89}, "phonon_energy_meV": {"HSE06": 22, "DD-r²SCAN": 21, "HISS": 22}, "Huang_Rhys_factor": {"HSE06": 19.0, "DD-r²SCAN": 27.0, "HISS": 34.0}}, {"charge": 0, "net_spin_μB": 1, "structure_in_HSE06": "One N lies on a 4-fold site of O, with 3 Zn at 1.95 to 1.96 Å and 1 Mg at 2.15 Å. One Mg lies on a 4-fold site of Zn, with 3 O at 1.94 Å and 1 N at 2.15 Å. Those two atoms are 2.15 Å apart.", "relaxation_energy_eV": {"HSE06": 0.86, "DD-r²SCAN": 1.09, "HISS": 1.33}, "phonon_energy_meV": {"HSE06": 33, "DD-r²SCAN": 34, "HISS": 35}, "Huang_Rhys_factor": {"HSE06": 23.0, "DD-r²SCAN": 29.0, "HISS": 35.0}}], "electron_capture": {"reaction": "Mg_Zn–N_O(+1) + e⁻ → Mg_Zn–N_O(0)", "centre": "attractive", "energy_released_eV": {"HSE06": 2.28, "DD-r²SCAN": 2.63, "HISS": 2.71}, "barrier_rests_on_an_extended_curve_in": "HSE06, DD-r²SCAN and HISS", "Marcus's_barrier_eV": {"HSE06": 0.86, "DD-r²SCAN": 0.82, "HISS": 0.57}, "emitted_light_eV": {"HSE06": 1.42, "DD-r²SCAN": 1.54, "HISS": 1.38}, "its_width_at_0_K_eV": {"HSE06": 0.46, "DD-r²SCAN": 0.49, "HISS": 0.51}, "doubts_on_the_cross_section": "The coupling along the line is very weak, as it is where symmetry forbids it, so other vibrations, or a band just past the edge, may carry the capture. An attractive centre often captures much faster through its hydrogen-like states.", "direct_multiphonon_cross_section_at_300_K_cm²": {"HSE06": 3.1e-21, "DD-r²SCAN": 2.3e-21, "HISS": 2.8e-20}, "its_range_among_the_hybrids_in_decades": 1.1, "in_HSE06": {"coupling_eV_per_u½Å": 0.0031, "coupling_taken_at": "Mg_Zn–N_O(+1)", "Sommerfeld_factor_at_300_K": 8.9, "coefficient_at_300_K_cm³_per_s": 7.3e-14, "cross_section_cm²": {"150 K": 6.6e-23, "450 K": 3.7e-20}, "its_activation_energy_near_300_K_eV": 0.16}}, "hole_capture": {"reaction": "Mg_Zn–N_O(0) + h⁺ → Mg_Zn–N_O(+1)", "centre": "neutral", "energy_released_eV": {"HSE06": 0.27, "DD-r²SCAN": 0.72, "HISS": 0.76}, "barrier_rests_on_an_extended_curve_in": "HSE06 and DD-r²SCAN", "barrier_on_the_curves_eV": {"HSE06": 0.05, "DD-r²SCAN": 0.0, "HISS": 0.01}, "Marcus's_barrier_eV": {"HSE06": 0.07, "DD-r²SCAN": 0.01, "HISS": 0.03}, "absorbed_light_that_frees_the_carrier_eV": {"HSE06": 1.12, "DD-r²SCAN": 1.81, "HISS": 2.08}, "doubts_on_the_cross_section": "A value over 2.5e-14 cm² passes what s-wave scattering allows at 300 K, so it only shows that the capture is very fast.", "direct_multiphonon_cross_section_at_300_K_cm²": {"HSE06": 8.9e-15, "DD-r²SCAN": 8e-14, "HISS": 7.4e-14}, "its_range_among_the_hybrids_in_decades": 1.0, "in_HSE06": {"coupling_eV_per_u½Å": 0.05, "coupling_taken_at": "Mg_Zn–N_O(+1)", "Sommerfeld_factor_at_300_K": 1.0, "coefficient_at_300_K_cm³_per_s": 7.9e-08, "cross_section_cm²": {"150 K": 8.3e-15, "450 K": 9.3e-15}, "its_activation_energy_near_300_K_eV": 0.0}}, "agreement_between_methods": {"the_level_lies": {"in the gap's lower half": "HSE06, DD-r²SCAN and HISS"}, "the_lower_barrier_on_the_curves_is": {"the hole's": "HSE06, DD-r²SCAN and HISS"}, "the_electron's_capture_is": {"inverted": "HSE06, DD-r²SCAN and HISS"}, "the_hole's_capture_is": {"not inverted": "HSE06 and HISS", "inverted": "DD-r²SCAN"}, "range_of_λ_among_the_hybrids_as_percent_of_its_mean": 44}, "atoms_in_HSE06": {"orbital_that_takes_the_carrier": "By Löwdin's projections at x = 0.5 and one k-point, which can make like atoms differ, it has 54% on N1 (mostly p) and 6% on Zn3 (mostly d), and 6% on the half of the atoms that is furthest from the defect.", "bonds_and_near_distances_that_change_most_Å_from_+1_to_0": ["Zn3–N1 2.180 → 1.957", "N1–Mg1 2.358 → 2.150", "Zn3–O4 1.924 → 1.992", "Zn3–O7 1.916 → 1.979", "Zn2–N1 2.021 → 1.958", "Zn3–O6 1.916 → 1.976"], "columns": "atom | place at x = 0, in Å from the defect's middle | move to x = 1, in Å | moments at x = 0 and 1, in μB | Bader charges likewise", "nearest_atoms": ["N1 | 0.01 -0.03 1.18 | 0.00 0.06 0.00 | 1.35 0.70 | -0.86 -1.28", "Mg1 | -0.01 0.03 -1.18 | 0.00 0.01 0.20 | 0.05 0.06 | 1.73 1.73", "O1 | 0.00 1.91 -1.53 | 0.00 -0.01 0.00 | 0.02 0.01 | -1.41 -1.41", "O2 | -1.64 -0.90 -1.54 | 0.02 0.01 0.01 | 0.01 0.01 | -1.41 -1.41", "O3 | 1.63 -0.90 -1.53 | -0.02 0.01 0.01 | 0.01 0.01 | -1.41 -1.41", "Zn1 | 1.73 -0.91 1.70 | -0.09 0.00 -0.02 | 0.07 0.04 | 1.29 1.26", "Zn2 | -1.74 -0.91 1.69 | 0.10 -0.01 -0.03 | 0.07 0.04 | 1.29 1.26", "Zn3 | 0.00 2.08 1.75 | 0.01 -0.15 -0.08 | 0.09 0.04 | 1.29 1.26", "O4 | 0.00 1.89 3.66 | 0.00 0.03 0.00 | 0.05 0.03 | -1.28 -1.30", "O5 | -1.62 -2.75 1.06 | -0.02 -0.05 0.00 | 0.04 0.00 | -1.29 -1.31", "O6 | 1.62 2.82 1.05 | 0.01 0.05 0.01 | 0.04 0.00 | -1.29 -1.31", "O7 | -1.63 2.83 1.05 | 0.00 0.04 0.01 | 0.03 0.00 | -1.29 -1.31"]}, "curves_in_HSE06": {"columns": "x | Q in u½Å | the cell's energy in eV above its own minimum, of Mg_Zn–N_O(+1) | of Mg_Zn–N_O(0). Brackets mark a point that the curve leaves out, as one charge's electrons are changing their state there or before it, and a dash one that wasn't obtained.", "points": ["-2.80 | -6.80 | 2.611 | –", "-2.04 | -4.96 | 1.396 | –", "-1.32 | -3.21 | 0.593 | (2.876)", "-0.63 | -1.54 | 0.138 | 1.573", "0.00 | 0.00 | 0.000 | 0.648", "0.25 | 0.61 | 0.022 | 0.379", "0.50 | 1.21 | 0.087 | 0.175", "0.75 | 1.82 | 0.192 | 0.046", "1.00 | 2.43 | (0.322) | 0.000", "1.44 | 3.50 | (0.590) | 0.162", "1.84 | 4.46 | – | 0.630", "2.21 | 5.38 | – | 1.435", "2.58 | 6.26 | – | 2.644"]}, "host_crystal": {"primitive_cell_Å": ["3.2354 0.0000 0.0000", "-1.6177 2.8020 0.0000", "0.0000 0.0000 5.2115"], "supercell_matrix": [[2, 4, -1], [1, -3, -1], [-4, -3, -1]], "nearest_image_Å": 12.4, "means_over_directions_in_r²SCAN": {"optical_permittivity": 4.36, "static_permittivity": 9.08, "mean_longitudinal_optical_phonon_meV": 70}, "masses_of_one_band_and_valley_in_HSE06": {"electron": {"density_of_states": 0.25, "harmonic_mean": 0.25}, "hole": {"density_of_states": 1.7, "harmonic_mean": 0.7}}}, "notes_on_the_results": {"notes_with_values_in_HSE06_unless_they_name_another_method": ["Mg_Zn–N_O(+1) is never the lowest charge (a negative U), by at least 0.23 eV: +3 and 0 are equal at 0.49 eV from the valence band's edge.", "In the search for starts this pair at +1 and 0 lay above its separated parts at every Fermi level, so there it isn't bound, and would last only while they can't move.", "In r²SCAN a carrier spread over the cell on relaxing, so there are no values."]}, "run_times": ["HSE06 relaxation and search for lower electronic states in our DFT code, 3 runs (140 atoms): 37 to 41 s each on one H100.", "HSE06 in our DFT code: both charges' relaxations, the points of both curves, and the searches for lower electronic states (140 atoms): 256 s on one H100.", "HSE06 relaxation of the perfect supercell, and band edges in the primitive cell, in our DFT code (140 atoms): 13 s on one H200.", "HSE06 electron–phonon couplings with the band edges in our DFT code (140 atoms): 146 s on one H100.", "DD-r²SCAN in our DFT code: both charges' relaxations, the points of both curves, and the searches for lower electronic states (140 atoms): 288 s on one H100.", "DD-r²SCAN relaxation of the perfect supercell, and band edges in the primitive cell, in our DFT code (140 atoms): 17 s on one H200.", "HISS in our DFT code: both charges' relaxations, the points of both curves, and the searches for lower electronic states (140 atoms): 332 s on one H100.", "HISS relaxation of the perfect supercell, and band edges in the primitive cell, in our DFT code (140 atoms): 26 s on one H200.", "r²SCAN in our DFT code: both charges' relaxations, the points of both curves, and the searches for lower electronic states (140 atoms): 1,503 s on 32 vCPUs (Intel Xeon Platinum 8375C).", "r²SCAN relaxation of the perfect supercell, and band edges in the primitive cell, in our DFT code (140 atoms): 12 s on 32 vCPUs (AMD EPYC)."]}